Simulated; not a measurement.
{"formula": "CuInF6", "space_group": "C2/m", "property": "relaxed structure and formation energy", "method": {"name": "r²SCAN+rVV10", "program": "dft", "known_error": "On layered crystals in our tests, it missed measured formation enthalpies by 0.08 eV per atom and volumes by 1.9% on average; but in 131 F-rich crystals, r²SCAN+rVV10, mostly without a U, made every volume smaller than the measured one, by 6% on average. Its competing phases and elements may have used any of our builds. Put on one zero, their energies agreed within 0.13 meV per atom in nine of ten, but about one magnetic run in fifty ended in another state."}, "notes": ["DFT took every step of the relaxation. No distortion of lower symmetry was looked for, except any that an order of spins or orbitals brings, so the crystal may be unstable against one.", "The hull is built from a list of measured and predicted phases of these elements, in the same method. Most of those were relaxed by a learned potential and then loosely by DFT, which in a few left the potential's cell as it was.", "In our tests the cohesive energies of 22 transition metals missed by 0.4 eV per atom on average, and a compound carries its elements' errors in proportion.", "A label such as F1 counts that element's sites, in the structure's order.", "The formation energy is relative to fcc Cu, fcc In and F₂ molecules.", "Its gap is called direct or indirect in the zone of the magnetic cell, which is twice as large as the crystal's primitive cell and folds its bands.", "Without a U, the gap in r²SCAN+rVV10 of a compound with moments on an open d shell can be several times too narrow.", "r²SCAN+rVV10 can choose the wrong magnetic order, or give one to a crystal that really has none."], "caution": "Some of these results are doubtful; see the notes after them.", "values": {"formation_energy_eV_per_atom": -2.202, "energy_above_hull_meV_per_atom": 68, "cohesive_energy_eV_per_atom": 3.71, "band_gap_eV": 2.06, "gap_is_direct": false, "least_direct_gap_eV": 2.09, "density_g_per_cm3": 4.96, "volume_Å3_per_atom": 12.23, "magnetic_order": "antiferromagnetic", "kind_of_order_is_decided_in_this_method": true, "net_moment_μB_per_formula_unit": 0.0, "dimensions_of_bonding": 2, "is_polar": false, "nearest_neighbours_Å": {"Cu–F": 1.86, "In–F": 2.06}, "neighbours": {"Cu": "6 F (2 at 1.86 and 4 at 1.90 Å) [CuF₆ octahedron, angles 83 to 97°]", "In": "6 F (2 at 2.06 and 4 at 2.10 Å) [InF₆ octahedron, angles 73 to 107°]", "F1": "1 Cu at 1.86 Å and 1 In at 2.06 Å (Cu–F–In 172°)", "F2": "1 Cu at 1.90 Å and 1 In at 2.10 Å (Cu–F–In 101°)"}, "shortest_distances_of_other_pairs_Å": {"Cu–In": 3.1}, "lowest_mixture_of_other_formulas": [{"formula": "CuF3", "space_group": "R-3c", "share_of_atoms": 0.5, "formation_energy_eV_per_atom": -1.698, "structure_is_from": "our own calculations"}, {"formula": "InF3", "space_group": "Pnma", "share_of_atoms": 0.5, "formation_energy_eV_per_atom": -2.841, "structure_is_by_analogy": true}], "energy_above_that_mixture_meV_per_atom": 68}, "structure": {"cell": {"a": 5.035, "b": 8.075, "c": 4.945, "beta": 103.21}, "sites": [["Cu", "2a", 0, 0, 0], ["In", "2d", 0, 0.5, 0.5], ["F", "4i", 0.2596, 0, 0.7849], ["F", "8j", 0.2139, 0.1557, 0.2448]], "relaxed_in": "r²SCAN+rVV10", "before_relaxation": {"source": "a calculated one from the Alexandria database", "space_group": "C2/m", "cell": {"a": 5.125, "b": 8.633, "c": 5.061, "beta": 103.28}, "sites": [["Cu", "2a", 0, 0, 0], ["In", "2d", 0, 0.5, 0.5], ["F", "4i", 0.2549, 0, 0.7786], ["F", "8j", 0.2202, 0.1482, 0.2429]]}}, "notes_on_the_results": {"notes": ["Through its 6 F, Cu shares edges with 2 In, and corners with 2 In. Through its 6 F, In shares edges with 2 Cu, and corners with 2 Cu.", "The strongest bonds, judged by their lengths, form layers, and the shortest contact between those is F–F at 2.79 Å.", "Started from a learned potential's guess instead, DFT relaxes the crystal into another form, which isn't clearly lower.", "Another structure of this formula, one from Alexandria in space group R-3, lies 56 meV per atom below the crystal. That structure has a formation energy of −2.257 eV per atom and 12.2 Å³ per atom, and is listed with 8 atoms in its primitive cell. On its own mesh of k-points, that structure's gap is 1.9 eV in r²SCAN+rVV10 (a full calculation may find another magnetic order, and a gap that differs by about 1 eV).", "The InF₃ in the mixture lies 9 meV per atom below a measured form, which is in space group R-3c (COD 1535574)."]}, "run_times": {"relaxation_and_ground_state": ["The learned potential PET-MAD, first guess at the structure, which DFT may not use (8 atoms): 15 s on 4 vCPUs (AMD EPYC).", "r²SCAN+rVV10 single point, 7 runs: from 6 s (8 atoms, 4×4×4 k-mesh, light settings) to 14 s (8 atoms, 84 k-points, spin-polarised) on 4 vCPUs (AMD EPYC), summing to 66 s.", "r²SCAN+rVV10 single point, 4 runs: from 6 s (16 atoms, 32 k-points, spin-polarised, light settings) to 8 s (32 atoms, 16 k-points, spin-polarised, light settings) on 16 vCPUs (AMD EPYC), summing to 28 s.", "r²SCAN+rVV10 relaxation, 7 runs: from 7 s (8 atoms, 60 k-points, spin-polarised, 7 steps) to 12 s (16 atoms, 189 k-points, spin-polarised, 3 steps) on 16 vCPUs (AMD EPYC), summing to 63 s.", "r²SCAN+rVV10 single point with band energies, 3 runs (16 atoms, 189 k-points, spin-polarised): from 11 s (bands at 10 k-points) to 19 s (bands at 80 k-points) on 16 vCPUs (AMD EPYC), summing to 42 s.", "Together these used 41 vCPU-minutes."]}}